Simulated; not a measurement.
{"conductor": "TiN (rock salt)", "space_group": "Fm-3m (225)", "shape": "a free-standing (110) film", "atoms_in_the_bare_cut's_repeat": "Ti8N8", "nominal_thickness_nm_at_r²SCAN's_lattice": 1.2, "series": ["The (110) films of TiN (rock salt)", "Conductors' bare films of about 1.15 nm in thickness"], "about": "The ballistic conductance counts the channels that are open along the current, with the atoms at rest. It's the most that this perfect periodic structure could pass, with ideal contacts, and isn't a resistivity: a real line conducts far less once it's longer than a mean free path, and roughness can scatter its surface's states most.", "method": "Plane-wave PAW DFT in VASP, in r²SCAN, PBEsol and RPBE, at 450 eV, with the datasets N and Ti_pv, about 15 Å of vacuum and no dipole correction. The structure is r²SCAN's, and in PBEsol and RPBE it's scaled evenly to that method's own bulk volume, without being relaxed again. The self-consistent run, which gives the work function, has a Gaussian smearing of 0.06 eV, and k-points that span 60 Å or more. In its fixed potential we took the bands and their slopes at 1293 k-points in r²SCAN, on a mesh that is 3 times as fine near the Fermi level. Our own script then continued each level linearly across its cell of that mesh, found the chemical potential at 300 K, and averaged the number of open channels over the electrons' energies. The bulk's values are calculated likewise, along the same direction. The nominal thickness is that of a layer that holds the conductor's atoms at the bulk's mean volume for an atom. The excess energy is at 0 K, over as much of the bulk crystal as its atoms make. 1 fΩ m² is 10⁻¹⁵ Ω m², and one quantum is 77.5 µS.", "structure_found_by": "It's a flat cut through the crystal. It keeps r²SCAN's bulk lattice along its plane, in the shortest repeat. PBEsol relaxed all its atoms, both as cut and from a shaken start with no symmetry. The shaken one ended no lower, to within 6 meV, so r²SCAN then relaxed the other. Longer repeats and other packings weren't searched, so it needn't be the lowest form, and a real film might reconstruct or break up. r²SCAN's relaxation has 0.1 eV of smearing, and k-points that span 40 Å or more. With those it also tried a start with parallel moments and one with mixed signs. No moment of 0.1 μB stayed that lowers the cell by 3 meV, so the final runs start with no spin.", "tests": "Our sums gave free electrons' exact conductance within 1% in one, two and three dimensions, but they can miscount at a node or a small gap, usually upwards, unless the mesh there is very fine. Several metals' bulk conductances are within about 1% of those that a second code, our DFT code, gave by another method, and CoSi's and CuAl2's within 3%. A finer mesh moved most tested bulks' by at most about 1%. In seven films, of Cu, Ru, Mo, NiAl, MoP, CoSi and NbAs, a cutoff of 600 eV, 5 Å more vacuum, denser k-points or a finer mesh for the bands moved r²SCAN's conductance by at most 1.1%, its excess energy by 0.4% and its work function by 0.03 eV (0.7%). ", "lab_check": "The conductance hasn't been checked against measurements. The work functions missed our check, on 24 clean faces of ten elements, in films of 1.5 nm or more, against Derry, Kern and Worth's recommended values (as arXiv:1902.07811 quotes them). On average r²SCAN's were 0.28 eV (5.9%) off, PBEsol's 0.20 eV (4.2%) and RPBE's 0.41 eV (8.7%), mostly too low, where our mark was 5%. Their changes between faces were 38 to 43% off, against a mark of 35%, though about 89% had the right sign.", "results": {"r²SCAN": {"ballistic_conductance_along": {"[1-10]": {"in_quanta_of_2e2_over_h_per_nm_of_width": 11.4, "per_area_of_the_cross_section_per_fOhm_m2": 0.736, "the_bulk's_per_fOhm_m2": 1.26, "over_the_bulk's": 0.586, "quanta_with_the_chemical_potential_shifted_by_eV": {"-0.2": 11.6, "-0.1": 12.1, "+0.1": 11.3, "+0.2": 12.1}, "conductivity_over_the_bulk's_if_all_states_had_one_lifetime": 0.317}, "[001]": {"in_quanta_of_2e2_over_h_per_nm_of_width": 15.4, "per_area_of_the_cross_section_per_fOhm_m2": 0.994, "the_bulk's_per_fOhm_m2": 1.13, "over_the_bulk's": 0.883, "quanta_with_the_chemical_potential_shifted_by_eV": {"-0.2": 13.7, "-0.1": 14.8, "+0.1": 15.9, "+0.2": 16.8}, "conductivity_over_the_bulk's_if_all_states_had_one_lifetime": 0.649}}, "density_of_states_at_the_chemical_potential_per_eV_and_atom_of_the_conductor": 0.473, "the_bulk's_density_of_states": 0.409, "work_function_eV": 3.04, "excess_energy_eV_per_atom": 0.293, "excess_energy_per_nominal_surface_J_m2": 2.97}, "PBEsol": {"lengths_scaled_by": 0.9933, "ballistic_conductance_along": {"[1-10]": {"in_quanta_of_2e2_over_h_per_nm_of_width": 11.5, "per_area_of_the_cross_section_per_fOhm_m2": 0.749, "the_bulk's_per_fOhm_m2": 1.27, "over_the_bulk's": 0.59, "quanta_with_the_chemical_potential_shifted_by_eV": {"-0.2": 12.5, "-0.1": 12.5, "+0.1": 11.6, "+0.2": 12.3}, "conductivity_over_the_bulk's_if_all_states_had_one_lifetime": 0.323}, "[001]": {"in_quanta_of_2e2_over_h_per_nm_of_width": 15.5, "per_area_of_the_cross_section_per_fOhm_m2": 1.01, "the_bulk's_per_fOhm_m2": 1.13, "over_the_bulk's": 0.892, "quanta_with_the_chemical_potential_shifted_by_eV": {"-0.2": 13.9, "-0.1": 15.0, "+0.1": 16.2, "+0.2": 16.8}, "conductivity_over_the_bulk's_if_all_states_had_one_lifetime": 0.655}}, "density_of_states_at_the_chemical_potential_per_eV_and_atom_of_the_conductor": 0.46, "the_bulk's_density_of_states": 0.404, "work_function_eV": 3.19, "excess_energy_eV_per_atom": 0.294, "excess_energy_per_nominal_surface_J_m2": 3.01}, "RPBE": {"lengths_scaled_by": 1.0095, "ballistic_conductance_along": {"[1-10]": {"in_quanta_of_2e2_over_h_per_nm_of_width": 11.4, "per_area_of_the_cross_section_per_fOhm_m2": 0.729, "the_bulk's_per_fOhm_m2": 1.23, "over_the_bulk's": 0.593, "quanta_with_the_chemical_potential_shifted_by_eV": {"-0.2": 11.8, "-0.1": 12.1, "+0.1": 11.4, "+0.2": 12.3}, "conductivity_over_the_bulk's_if_all_states_had_one_lifetime": 0.323}, "[001]": {"in_quanta_of_2e2_over_h_per_nm_of_width": 15.3, "per_area_of_the_cross_section_per_fOhm_m2": 0.979, "the_bulk's_per_fOhm_m2": 1.1, "over_the_bulk's": 0.891, "quanta_with_the_chemical_potential_shifted_by_eV": {"-0.2": 13.4, "-0.1": 14.7, "+0.1": 16.0, "+0.2": 16.6}, "conductivity_over_the_bulk's_if_all_states_had_one_lifetime": 0.656}}, "density_of_states_at_the_chemical_potential_per_eV_and_atom_of_the_conductor": 0.506, "the_bulk's_density_of_states": 0.44, "work_function_eV": 2.98, "excess_energy_eV_per_atom": 0.24, "excess_energy_per_nominal_surface_J_m2": 2.38}}, "agreement_on_the_conductance_per_area": {"[1-10]": {"range_across_methods_as_percent_of_their_mean": 3, "it_is": "below the bulk's in every method"}, "[001]": {"range_across_methods_as_percent_of_their_mean": 3, "it_is": "below the bulk's in every method"}}, "inside_the_film": {"about": "In r²SCAN. The shares of the conductance along [1-10] weigh each state by its projections on the atoms' spheres, which favour d orbitals.", "layers": 8, "spacings_of_the_top_layers_in_the_bulk_and_here_A": [[1.497, 1.327], [1.497, 1.578], [1.497, 1.494]], "percent_of_the_conductance_by_layer_from_the_top": [["TiN", 17.5], ["TiN", 10.7], ["TiN", 9.1], ["TiN", 12.7], ["TiN", 12.7], ["TiN", 9.1], ["TiN", 10.7], ["TiN", 17.5]]}, "structure_in_r²SCAN": {"repeat_A": [[2.9943, 0.0, 0.0], [0.0, 4.2346, 0.0]], "currents'_directions": {"[1-10]": [1.0, 0.0, 0.0], "[001]": [0.0, 1.0, 0.0]}, "atoms_A": [["N", 1.497, 0.0, 7.537], ["Ti", 1.497, 2.117, 7.678], ["N", 0.0, 2.117, 8.978], ["Ti", 0.0, 0.0, 8.892], ["N", 1.497, 0.0, 10.513], ["Ti", 1.497, 2.117, 10.511], ["N", 0.0, 2.117, 12.004], ["Ti", 0.0, 0.0, 12.008], ["N", 1.497, 0.0, 13.496], ["Ti", 1.497, 2.117, 13.492], ["N", 0.0, 2.117, 14.987], ["Ti", 0.0, 0.0, 14.989], ["N", 1.497, 0.0, 16.522], ["Ti", 1.497, 2.117, 16.608], ["N", 0.0, 2.117, 17.963], ["Ti", 0.0, 0.0, 17.822]]}, "run_times": ["r²SCAN relaxation of a bulk crystal, in VASP, 2 runs (2 atoms): 19 to 41 s each on 16 vCPUs (AMD EPYC).", "r²SCAN bands of a bulk crystal, in VASP (2 atoms): 343 s on 16 vCPUs (Intel Xeon).", "PBEsol relaxation of a bulk crystal, in VASP, 2 runs (2 atoms): 12 to 13 s each on 16 vCPUs (AMD EPYC, Intel Xeon).", "PBEsol bands of a bulk crystal, in VASP (2 atoms): 87 s on 16 vCPUs (Intel Xeon).", "RPBE relaxation of a bulk crystal, in VASP, 2 runs (2 atoms): 11 to 15 s each on 16 vCPUs (AMD EPYC, Intel Xeon).", "RPBE bands of a bulk crystal, in VASP (2 atoms): 105 s on 16 vCPUs (Intel Xeon).", "PBEsol relaxation of a film, in VASP, 2 runs (16 atoms): 305 to 873 s each on 16 vCPUs (AMD EPYC, Intel Xeon).", "r²SCAN relaxation of a film, in VASP (16 atoms): 1,200 s on 16 vCPUs (AMD EPYC).", "r²SCAN single point of a film, in VASP, 2 runs (16 atoms): 1,155 to 1,452 s each on 16 vCPUs (AMD EPYC).", "r²SCAN bands of a film, in VASP (16 atoms): 9,518 s on 16 vCPUs (AMD EPYC).", "r²SCAN single point of a bulk crystal, in VASP (2 atoms): 114 s on 16 vCPUs (AMD EPYC).", "PBEsol bands of a film, in VASP (16 atoms): 4,186 s on 16 vCPUs (AMD EPYC).", "PBEsol single point of a bulk crystal, in VASP (2 atoms): 30 s on 16 vCPUs (AMD EPYC).", "RPBE bands of a film, in VASP (16 atoms): 5,421 s on 16 vCPUs (AMD EPYC).", "RPBE single point of a bulk crystal, in VASP (2 atoms): 55 s on 16 vCPUs (AMD EPYC)."]}